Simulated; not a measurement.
{"formula": "NiCr2O4", "space_group": "Fd-3m", "property": "the elastic constants, and the bulk, shear and Young's moduli, in a hybrid", "method": {"name": "small strains in a hybrid, starting from the crystal as relaxed in r²SCAN0", "program": "dft", "run_in": "r²SCAN0", "as_run": ["The DFT code strained the relaxed crystal in r²SCAN0. Its stresses aren't corrected for its coarse k-mesh, since we make no such correction for a magnetic insulator."], "in_general": "The crystal is strained slightly along each independent direction, in the hybrid that relaxed it and its own magnetic order. Each cell's atoms are relaxed on a coarse k-mesh, and r²SCAN's change of stress on a fine one corrects for that, except in a magnetic or correlated insulator, or where a strain nearly closes r²SCAN's gap. The moduli are Hill's means at 0 K. The DFT code relaxes the crystal and each strained cell's atoms, and gives the stresses. Our own scripts combine them and fit the constants."}, "notes": ["The DFT code strained the relaxed crystal in r²SCAN0. Its stresses aren't corrected for its coarse k-mesh, since we make no such correction for a magnetic insulator."], "structure": {"origin_choice": 2, "cell": {"a": 8.29}, "sites": [["Ni", "8a", 0.125, 0.125, 0.125], ["Cr", "16d", 0.5, 0.5, 0.5], ["O", "32e", 0.2615, 0.2615, 0.2615]], "relaxed_in": "r²SCAN0", "starting_structure": "a measured one from the Crystallography Open Database"}, "values": {"bulk_modulus_in_GPa": 211, "shear_modulus_in_GPa": 71, "Young's_modulus_in_GPa": 192}, "notes_on_the_results": {"notes": ["Elastic constants in GPa (atoms relaxed under strains of about 1%, averaged over magnetic domains): C₁₁ = 276, C₁₂ = 179, C₄₄ = 91.8.", "A polycrystal, by Hill's mean: bulk modulus 211 GPa, shear modulus 71.2 GPa, Young's modulus 192 GPa, Poisson's ratio 0.35."]}, "run_times": {"this_calculation": ["r²SCAN0 relaxation in a fixed cell for the elastic constants, 9 runs (28 atoms, 24 k-points, spin-polarised): from 4.0 min (4 steps) to 12 min (7 steps) on 16 vCPUs, summing to 62 min."]}}